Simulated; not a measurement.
{"series": "Exchange of EtCp in Mg(EtCp)2 with a co-reactant, in the gas", "what_changes": "the co-reactant", "about": "These values are gathered from the members' own records, and the series may have further members that aren't given here. A pair of members is compared in the methods that have both. The methods disagree on it if two put it in opposite orders, each by more than any stated margin, and it's otherwise too close to tell if one is within that margin. Signs are counted likewise. A percentage is null where the mean size is within the margin. Agreement between methods doesn't show that they're right.", "quantities": [{"quantity": "the reaction's enthalpy at 298 K, in kJ/mol", "methods_and_checks": ["Single points, in Gaussian bases, on PBE0-D3(BJ) structures, with shared vibrational and spin–orbit terms. CCSD(T) is in a triple-zeta basis, with MP2's correction to quadruple zeta. A member may never have been made. The check that follows covers only the members that are marked as within it. On 30 measured exchange enthalpies (nearly all the mean, per ligand, of replacing all of a centre's halides, methyls or hydrides with HF or water), ωB97M-V is off by a mean of 5 kJ/mol (11%), and passes the marks that were set beforehand."], "members": [{"member": "HF, which leaves F on the centre and gives H–EtCp", "ωB97M-V": -27.5, "PBE0-D3(BJ)": -21.4, "r²SCAN-D4": -27.4, "ωB97M(2)": -26.2, "CCSD(T)": -27.7}, {"member": "NH3, which leaves NH2 on the centre and gives H–EtCp", "ωB97M-V": 94.5, "PBE0-D3(BJ)": 100.2, "r²SCAN-D4": 99.4, "ωB97M(2)": 95.4, "CCSD(T)": 93.0}, {"member": "H2O, which leaves OH on the centre and gives H–EtCp", "ωB97M-V": 37.0, "PBE0-D3(BJ)": 43.6, "r²SCAN-D4": 38.6, "ωB97M(2)": 37.7, "CCSD(T)": 34.8}], "agreement": {"margin": 4.0, "all methods": {"on_each_member's_sign": {"agree": 3, "disagree": 0}, "on_each_pair's_order": {"agree": 3, "disagree": 0}}, "PBE0-D3(BJ) against ωB97M-V": {"on_each_member's_sign": {"agree": 3, "disagree": 0}, "on_each_pair's_order": {"agree": 3, "disagree": 0}, "mean_difference": 6.13, "mean_absolute_difference_as_percent_of_the_mean_size": 11.6, "mean_absolute_difference_in_changes_between_members_as_percent_of_their_mean_size": 0.7}, "r²SCAN-D4 against ωB97M-V": {"on_each_member's_sign": {"agree": 3, "disagree": 0}, "on_each_pair's_order": {"agree": 3, "disagree": 0}, "mean_difference": 2.2, "mean_absolute_difference_as_percent_of_the_mean_size": 4.2, "mean_absolute_difference_in_changes_between_members_as_percent_of_their_mean_size": 3.9}, "ωB97M(2) against ωB97M-V": {"on_each_member's_sign": {"agree": 3, "disagree": 0}, "on_each_pair's_order": {"agree": 3, "disagree": 0}, "mean_difference": 0.967, "mean_absolute_difference_as_percent_of_the_mean_size": 1.8, "mean_absolute_difference_in_changes_between_members_as_percent_of_their_mean_size": 0.5}, "CCSD(T) against ωB97M-V": {"on_each_member's_sign": {"agree": 3, "disagree": 0}, "on_each_pair's_order": {"agree": 3, "disagree": 0}, "mean_difference": -1.3, "mean_absolute_difference_as_percent_of_the_mean_size": 2.5, "mean_absolute_difference_in_changes_between_members_as_percent_of_their_mean_size": 1.6}}}, {"quantity": "the saddle point's enthalpy over the separate reactants at 298 K, in kJ/mol", "methods_and_checks": ["Single points, in Gaussian bases, on PBE0-D3(BJ) structures, with shared vibrational and spin–orbit terms. CCSD(T) is in a triple-zeta basis, with MP2's correction to quadruple zeta. A member may never have been made. The check that follows covers only the members that are marked as within it. A check on 9 measured activation energies (of β-hydride elimination from alkyls of B, Al and Ga, and of the decay of SiH4, Si2H6 and GeH4) missed its marks, as only 5 gave a saddle in PBE0. With ωB97M-V added for such saddles, 9 of the same cases give one, and ωB97M-V is off by a mean of 10 kJ/mol (6.3%), and most on Si2H6, whose saddle lies under its products. Its changes between like molecules are 83% off, and too few are clear for a verdict. Any complex of the two reactants isn't calculated here. Where a Lewis acid meets a base such as NH3 or H2O, the barrier from their complex can be higher by 100 kJ/mol or more."], "members": [{"member": "HF, which leaves F on the centre and gives H–EtCp", "note": "The saddle lies below the separate reactants, which first bind to each other. In enthalpy the saddle lies below the separate products, so parting those takes more than this barrier.", "ωB97M-V": -30.1, "PBE0-D3(BJ)": -36.5, "r²SCAN-D4": -49.0, "ωB97M(2)": -25.4, "CCSD(T)": -21.6}, {"member": "NH3, which leaves NH2 on the centre and gives H–EtCp", "note": "In enthalpy the saddle lies below the separate products, so parting those takes more than this barrier.", "ωB97M-V": 69.6, "PBE0-D3(BJ)": 65.1, "r²SCAN-D4": 60.9, "ωB97M(2)": 72.5, "CCSD(T)": 71.5}, {"member": "H2O, which leaves OH on the centre and gives H–EtCp", "note": "In enthalpy the saddle lies below the separate products, so parting those takes more than this barrier.", "ωB97M-V": 15.4, "PBE0-D3(BJ)": 9.6, "r²SCAN-D4": -1.7, "ωB97M(2)": 18.1, "CCSD(T)": 18.8}], "agreement": {"margin": 4.0, "all methods": {"on_each_member's_sign": {"agree": 2, "disagree": 0, "too_close_to_tell": 1}, "on_each_pair's_order": {"agree": 3, "disagree": 0}}, "PBE0-D3(BJ) against ωB97M-V": {"on_each_member's_sign": {"agree": 3, "disagree": 0}, "on_each_pair's_order": {"agree": 3, "disagree": 0}, "mean_difference": -5.57, "mean_absolute_difference_as_percent_of_the_mean_size": 14.5, "mean_absolute_difference_in_changes_between_members_as_percent_of_their_mean_size": 1.9}, "r²SCAN-D4 against ωB97M-V": {"on_each_member's_sign": {"agree": 2, "disagree": 0, "too_close_to_tell": 1}, "on_each_pair's_order": {"agree": 3, "disagree": 0}, "mean_difference": -14.9, "mean_absolute_difference_as_percent_of_the_mean_size": 38.8, "mean_absolute_difference_in_changes_between_members_as_percent_of_their_mean_size": 10.2}, "ωB97M(2) against ωB97M-V": {"on_each_member's_sign": {"agree": 3, "disagree": 0}, "on_each_pair's_order": {"agree": 3, "disagree": 0}, "mean_difference": 3.43, "mean_absolute_difference_as_percent_of_the_mean_size": 8.9, "mean_absolute_difference_in_changes_between_members_as_percent_of_their_mean_size": 2.0}, "CCSD(T) against ωB97M-V": {"on_each_member's_sign": {"agree": 3, "disagree": 0}, "on_each_pair's_order": {"agree": 3, "disagree": 0}, "mean_difference": 4.6, "mean_absolute_difference_as_percent_of_the_mean_size": 12.0, "mean_absolute_difference_in_changes_between_members_as_percent_of_their_mean_size": 6.6}}}]}